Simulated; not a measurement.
{"material": "amorphous SiO₂/largely crystalline HfO₂ with an oxide layer of 75% V and 25% Sc", "family": "dipole layers between amorphous silica and largely crystalline hafnia", "design": {"dopant": "V", "codopant": "Sc", "share": 25}, "added_cations_1e14_per_cm2": {"Sc": 1.81, "V": 5.44}, "method": "Learned potentials made this structure. NEP89 quenched the two films, and PET-MAD relaxed them, and then, with every mass set to 25 u, melted the middle of the stack at 5000 K, held it at 3200 K for 4.5 ps, cooled it to 1400 K in 9 ps and then to 100 K, and relaxed it. r²SCAN at 500 eV (PAW, Γ point, dipole correction) then relaxed it for up to 12 steps, towards 0.12 eV/Å. Atoms tagged 0 stayed where the potentials put them, and those tagged 2 moved as one body. The undoped stacks' and crystalline oxides' values were calculated beforehand in the DFT code, with the same PAW files. A threshold shift is the vacuum step of a blank, which is the same stack with a layer of HfO₂, less this stack's.", "check_against_measurements": "This method missed its check: for six elements, differences between mean shifts were 0.32 V off, where 0.25 was allowed and predicting no change gives 0.44. That supports a large change's direction, and not its size. The other quantities are unchecked. Measured with Sc alone, in other stacks: −0.05 V for a whole film of its oxide, with fixed charge taken out (Adachi et al., ECS Transactions 11(4), 157, 2007). No measured shift was compared for V.", "limits": "There is no silicon channel, gate metal or fixed charge, and the layer was put at the interface by hand. The potentials have no explicit long-range electrostatics. PET-MAD's energies favour large dipoles more than r²SCAN's do, so it probably exaggerates differences between layers. The slab's free faces can set its gap. The melt's height is fixed by an assumed volume for each oxide, which the added thickness mostly repeats.", "note": "This is one small glass. Its step scatters from glass to glass by 0.6 to 1.2 V, depending on the layer, so only the mean of many is a prediction. A state's shares are as the DFT code divides it among the atoms, and another division would give other shares.", "zero_of_the_shifts": "The blank only adds HfO₂ to HfO₂, which should shift nothing, yet its vacuum step lies 0.26 ± 0.05 V from that of the stack with no layer, for an unknown cause. So the zero of these shifts is unsure by about that much, and those from the blank were mostly more negative than the measured ones. This layer's mean shift is negative from the blank and positive from the stack with no layer, so the calculation doesn't show which way it moves a threshold.", "threshold_shift_of_all_cells_V": {"mean": -0.127, "standard_error": 0.072, "cells": 121, "mean_from_the_stack_with_no_layer": 0.141}, "r2SCAN": {"vacuum_step_hafnia_less_silica_eV": -2.04, "slab_gap_eV": 1.602, "highest_filled_state_shares": {"O": 0.95, "Si": 0.04, "Hf": 0.0, "V": 0.0, "Sc": 0.01}, "lowest_empty_state_shares": {"O": 0.25, "Si": 0.0, "Hf": 0.01, "V": 0.73, "Sc": 0.01}, "threshold_shift_V": 0.496, "largest_force_left_eV_per_angstrom": 0.152, "dopants": {"Sc": {"effective_coordination_number": 4.28, "oxygen_bond_angstrom": 2.051, "share_of_its_oxygens_on_Si": 0.44, "share_of_its_oxygens_on_Hf": 0.33}, "V": {"effective_coordination_number": 3.85, "oxygen_bond_angstrom": 1.715, "share_of_its_oxygens_on_Si": 0.2, "share_of_its_oxygens_on_Hf": 0.35}}, "Si_O_Si_bridges": 44, "oxygens_on_one_Si": 8, "O_O_bonds": 0}, "structure_from_the_learned_potentials": {"cell_angstrom": [10.5, 10.5, 30.0], "elements": "O Si Si Si O O O Si O O O O O O O Si O O Si Si O O Si O O Si O O Si O Si O Si O Si O O O Si O O O O O Si Si O O O Si O O O O Si O O Si O O O O O Si O Si O Si Si Si O O O O O Hf O Hf O O Hf Hf Hf Hf Hf O O O Hf O O O O Hf O Hf O O O O O O O O O O O O O Hf O Hf Hf O Hf Hf O O O O Hf Hf O O O Hf O O Hf O Hf Hf Hf O O O Hf O O O O Hf O O O O O O O V V V V O O V Sc Sc O O O O O O O O O V O O", "tags": "11101010011010101100010010001110100001111110111101101010100001010011101011112111111121212122222122121222122212212221111121112221112222112212212111111111111111111111111111", "positions_angstrom": [[0.819, 9.83, 12.279], [6.207, 9.082, 10.595], [1.674, 9.838, 10.911], [6.634, 8.382, 7.622], [7.627, 1.557, 14.703], [3.826, 2.789, 8.937], [7.111, 8.24, 11.674], [9.465, 2.589, 8.39], [0.504, 2.255, 7.926], [5.794, 1.724, 13.024], [1.454, 8.455, 10.054], [0.215, 10.23, 7.883], [4.835, 8.212, 10.781], [9.564, 5.928, 6.202], [5.959, 0.184, 10.907], [0.152, 10.073, 6.248], [10.43, 3.424, 11.804], [6.333, 2.88, 10.728], [8.408, 1.641, 5.953], [4.251, 2.934, 7.397], [5.741, 6.997, 7.624], [3.184, 9.968, 11.375], [5.97, 5.375, 7.545], [7.142, 5.053, 6.481], [6.926, 5.534, 11.486], [5.689, 0.572, 6.215], [8.088, 7.968, 7.079], [10.138, 7.206, 8.513], [9.245, 2.363, 11.547], [1.46, 5.162, 12.927], [6.1, 4.501, 10.533], [8.391, 1.663, 7.588], [3.503, 3.422, 10.402], [6.766, 9.087, 9.064], [2.854, 0.858, 6.261], [1.548, 0.157, 5.588], [4.211, 0.313, 5.545], [1.253, 0.69, 10.09], [0.089, 7.528, 10.058], [6.329, 3.957, 14.381], [4.498, 4.671, 10.758], [9.073, 9.263, 13.499], [2.02, 4.008, 10.526], [4.683, 4.481, 7.098], [9.179, 7.877, 14.398], [3.877, 8.646, 12.02], [5.876, 6.716, 13.616], [9.094, 2.402, 9.935], [3.076, 2.492, 6.336], [6.949, 2.662, 13.656], [0.271, 6.043, 10.739], [6.43, 4.784, 8.98], [0.207, 7.445, 14.611], [9.149, 4.119, 7.993], [7.088, 6.818, 12.518], [2.651, 0.53, 7.871], [2.915, 7.602, 12.688], [9.586, 7.378, 6.979], [9.504, 0.503, 5.554], [8.792, 3.213, 5.554], [6.974, 1.133, 5.364], [3.918, 2.126, 11.316], [6.045, 9.573, 6.709], [5.478, 1.653, 11.431], [5.433, 1.809, 7.252], [8.686, 4.574, 6.499], [9.578, 8.57, 10.882], [9.711, 9.706, 12.102], [0.903, 4.709, 11.516], [1.196, 0.878, 8.505], [8.124, 2.952, 12.586], [10.424, 8.464, 6.082], [8.529, 2.58, 20.939], [9.984, 2.917, 18.786], [10.415, 5.357, 18.922], [8.566, 6.563, 19.177], [10.223, 1.23, 22.821], [3.317, 4.177, 20.524], [4.97, 7.878, 20.582], [8.438, 6.761, 13.414], [5.009, 1.412, 19.453], [10.268, 3.987, 20.539], [10.256, 9.322, 20.481], [6.733, 9.204, 20.435], [6.723, 5.009, 24.209], [1.491, 7.852, 21.007], [4.974, 8.961, 24.574], [5.038, 2.654, 21.028], [4.974, 7.593, 23.103], [2.455, 8.444, 18.868], [3.218, 3.758, 22.623], [6.722, 6.476, 22.815], [10.226, 3.758, 22.626], [10.222, 5.007, 24.212], [3.221, 1.229, 22.818], [8.448, 1.343, 19.215], [4.97, 3.712, 24.574], [1.475, 8.957, 24.575], [8.573, 5.15, 20.686], [10.222, 6.477, 22.819], [10.2, 7.896, 19.052], [1.475, 3.711, 24.586], [1.472, 0.9, 24.636], [8.472, 0.904, 24.635], [3.352, 2.778, 19.106], [8.469, 6.155, 24.633], [6.73, 3.756, 22.626], [4.974, 0.902, 24.628], [3.301, 5.74, 19.052], [4.973, 2.343, 23.102], [6.73, 9.006, 22.62], [1.609, 1.397, 19.269], [1.472, 7.592, 23.1], [1.472, 6.154, 24.633], [8.473, 7.594, 23.101], [1.467, 6.657, 19.331], [1.505, 5.156, 20.776], [1.649, 1.758, 17.153], [5.08, 5.164, 20.681], [5.022, 10.425, 20.863], [10.223, 10.254, 24.206], [3.238, 9.358, 20.528], [1.38, 2.6, 20.896], [6.724, 2.606, 19.032], [3.224, 6.478, 22.819], [6.725, 10.258, 24.205], [10.225, 9.007, 22.619], [6.819, 5.421, 18.965], [6.794, 4.029, 20.501], [8.382, 7.846, 20.926], [1.472, 2.345, 23.11], [8.475, 2.347, 23.108], [3.222, 10.254, 24.205], [8.478, 3.712, 24.584], [1.537, 10.421, 20.777], [7.038, 7.983, 18.684], [3.222, 5.006, 24.21], [6.726, 1.228, 22.815], [6.582, 0.073, 18.84], [4.974, 6.154, 24.636], [8.476, 8.961, 24.576], [5.179, 6.534, 18.98], [3.222, 9.006, 22.618], [0.59, 4.612, 16.356], [8.769, 5.675, 17.196], [3.051, 0.665, 14.939], [10.312, 0.374, 19.072], [8.431, 10.378, 20.628], [3.339, 0.293, 18.993], [8.908, 1.44, 15.813], [5.391, 5.496, 14.857], [9.86, 4.401, 17.33], [2.883, 8.228, 17.129], [4.81, 9.401, 13.216], [4.528, 7.97, 17.59], [4.313, 9.877, 14.778], [1.961, 6.572, 14.093], [7.105, 9.191, 16.958], [8.399, 0.447, 17.112], [8.982, 2.97, 16.416], [5.594, 10.06, 15.831], [10.482, 0.943, 15.175], [2.033, 6.851, 17.008], [9.24, 0.747, 11.83], [1.626, 9.676, 16.684], [3.742, 5.482, 14.748], [8.266, 8.283, 15.723], [1.576, 0.655, 15.926], [3.425, 8.546, 15.321], [5.723, 5.922, 16.409]]}, "structure_after_r2SCAN": {"cell_angstrom": [10.5, 10.5, 30.0], "elements": "O Si Si Si O O O Si O O O O O O O Si O O Si Si O O Si O O Si O O Si O Si O Si O Si O O O Si O O O O O Si Si O O O Si O O O O Si O O Si O O O O O Si O Si O Si Si Si O O O O O Hf O Hf O O Hf Hf Hf Hf Hf O O O Hf O O O O Hf O Hf O O O O O O O O O O O O O Hf O Hf Hf O Hf Hf O O O O Hf Hf O O O Hf O O Hf O Hf Hf Hf O O O Hf O O O O Hf O O O O O O O V V V V O O V Sc Sc O O O O O O O O O V O O", "tags": "11101010011010101100010010001110100001111110111101101010100001010011101011112111111121212122222122121222122212212221111121112221112222112212212111111111111111111111111111", "positions_angstrom": [[0.89, 9.783, 12.257], [6.217, 9.028, 10.581], [1.749, 9.788, 10.898], [6.634, 8.382, 7.622], [8.005, 1.539, 14.545], [3.826, 2.789, 8.937], [7.155, 8.166, 11.623], [9.465, 2.589, 8.39], [0.504, 2.255, 7.926], [5.918, 1.578, 13.025], [1.517, 8.401, 10.052], [0.215, 10.23, 7.883], [4.856, 8.13, 10.745], [9.564, 5.928, 6.202], [5.978, 0.147, 10.856], [0.152, 10.073, 6.248], [10.504, 3.395, 11.81], [6.348, 2.837, 10.719], [8.408, 1.641, 5.953], [4.251, 2.934, 7.397], [5.741, 6.997, 7.624], [3.243, 9.877, 11.428], [5.97, 5.375, 7.545], [7.142, 5.053, 6.481], [6.991, 5.465, 11.458], [5.689, 0.572, 6.215], [8.088, 7.968, 7.079], [10.138, 7.206, 8.513], [9.331, 2.337, 11.513], [1.588, 5.118, 12.878], [6.122, 4.461, 10.521], [8.391, 1.663, 7.588], [3.534, 3.389, 10.411], [6.766, 9.087, 9.064], [2.854, 0.858, 6.261], [1.548, 0.157, 5.588], [4.211, 0.313, 5.545], [1.319, 0.646, 10.087], [0.132, 7.503, 10.039], [6.483, 3.807, 14.369], [4.531, 4.628, 10.792], [9.163, 9.214, 13.459], [2.053, 3.977, 10.493], [4.683, 4.481, 7.098], [9.326, 7.791, 14.287], [3.983, 8.568, 12.052], [6.055, 6.585, 13.634], [9.127, 2.381, 9.926], [3.076, 2.492, 6.336], [7.12, 2.546, 13.601], [0.312, 6.021, 10.732], [6.43, 4.784, 8.98], [0.348, 7.362, 14.516], [9.149, 4.119, 7.993], [7.206, 6.749, 12.454], [2.651, 0.53, 7.871], [3.135, 7.574, 12.918], [9.586, 7.378, 6.979], [9.504, 0.503, 5.554], [8.792, 3.213, 5.554], [6.974, 1.133, 5.364], [3.963, 2.094, 11.343], [6.045, 9.573, 6.709], [5.516, 1.601, 11.401], [5.433, 1.809, 7.252], [8.686, 4.574, 6.499], [9.629, 8.555, 10.854], [9.792, 9.682, 12.067], [0.961, 4.689, 11.49], [1.196, 0.878, 8.505], [8.161, 2.959, 12.461], [10.424, 8.464, 6.082], [9.276, 2.563, 20.577], [10.56, 2.97, 18.366], [11.144, 5.346, 18.517], [9.282, 6.564, 18.843], [10.967, 1.203, 22.443], [4.034, 4.161, 20.134], [5.662, 7.868, 20.238], [8.594, 6.693, 13.28], [5.742, 1.393, 19.086], [10.978, 3.954, 20.142], [10.993, 9.32, 20.116], [7.437, 9.16, 20.098], [7.467, 4.982, 23.832], [2.232, 7.829, 20.642], [5.718, 8.934, 24.196], [5.769, 2.653, 20.654], [5.718, 7.566, 22.726], [3.207, 8.403, 18.509], [3.962, 3.731, 22.246], [7.466, 6.45, 22.437], [10.97, 3.731, 22.249], [10.966, 4.98, 23.835], [3.964, 1.202, 22.441], [9.186, 1.327, 18.851], [5.714, 3.685, 24.196], [2.219, 8.93, 24.198], [9.317, 5.145, 20.334], [10.966, 6.45, 22.442], [10.934, 7.89, 18.694], [2.219, 3.684, 24.208], [2.216, 0.873, 24.258], [9.216, 0.877, 24.257], [4.086, 2.741, 18.735], [9.213, 6.128, 24.255], [7.474, 3.729, 22.249], [5.718, 0.875, 24.25], [3.976, 5.722, 18.662], [5.717, 2.316, 22.725], [7.474, 8.979, 22.243], [2.391, 1.336, 18.904], [2.216, 7.565, 22.723], [2.215, 6.127, 24.256], [9.217, 7.567, 22.724], [2.184, 6.636, 18.992], [2.213, 5.136, 20.414], [2.16, 1.853, 16.847], [5.802, 5.139, 20.223], [5.757, 10.44, 20.523], [10.967, 10.227, 23.829], [4.023, 9.317, 20.168], [2.102, 2.577, 20.49], [7.455, 2.56, 18.676], [3.968, 6.451, 22.441], [7.469, 10.231, 23.828], [10.969, 8.98, 22.242], [7.589, 5.37, 18.586], [7.528, 4.004, 20.12], [9.131, 7.823, 20.566], [2.216, 2.318, 22.732], [9.219, 2.32, 22.73], [3.966, 10.227, 23.828], [9.222, 3.685, 24.207], [2.306, 10.381, 20.399], [7.683, 7.903, 18.42], [3.966, 4.98, 23.833], [7.47, 1.202, 22.438], [7.25, -0.001, 18.465], [5.718, 6.127, 24.258], [9.22, 8.934, 24.199], [5.907, 6.446, 18.471], [3.966, 8.979, 22.241], [1.286, 4.804, 15.9], [9.464, 5.67, 16.802], [3.507, 0.878, 14.639], [11.054, 0.392, 18.746], [9.143, 10.342, 20.241], [4.105, 0.24, 18.587], [9.467, 1.49, 15.453], [5.61, 5.337, 14.826], [10.57, 4.446, 16.898], [3.625, 8.383, 16.776], [5.155, 9.379, 12.98], [5.36, 8.176, 17.219], [4.922, 10.269, 14.426], [2.056, 6.389, 14.207], [7.315, 9.166, 16.756], [9.096, 0.572, 16.812], [9.706, 3.056, 15.929], [6.192, 10.42, 15.492], [11.005, 0.903, 14.801], [2.831, 6.998, 16.455], [9.322, 0.731, 11.828], [2.243, 9.764, 16.427], [4.006, 5.213, 14.666], [8.44, 8.126, 15.618], [2.075, 0.728, 15.632], [4.124, 8.948, 15.14], [5.934, 5.73, 16.446]]}, "run_times": ["melt and quench of 2 cells with the learned potential PET-MAD, 64 runs (170 atoms): 3,135 to 6,532 s each on 4 vCPUs (AMD EPYC).", "r²SCAN relaxation, 127 runs (170 atoms): 95 to 1,466 s each on 16 vCPUs (AMD EPYC, Intel Xeon).", "HSE06 single point, 4 runs (170 atoms): 606 to 835 s each on 16 vCPUs (AMD EPYC)."]}